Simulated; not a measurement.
{"formula": "Ag2Ga2Te3Se", "space_group": "C2", "property": "spin–orbit splittings at the band edges", "method": {"name": "r²SCAN with spin–orbit coupling", "program": "dft", "known_error": "In our tests on 11 semiconductors with no atom heavier than tellurium, r²SCAN's split-off energies were typically 5% under the measured ones (in Carrier and Wei, arXiv:cond-mat/0403409), while its gaps are usually too narrow, and its spin splittings have had only one test against measurement (Sakano et al., arXiv:1205.3005)."}, "notes": ["The bands, and so the gap, were made self-consistent with spin–orbit coupling, with no atom moved.", "Coordinates of k are in the reciprocal axes of the conventional cell.", "The remaining notes are on the crystal's structure and ground state.", "r²SCAN+rVV10 puts Cu's and Ag's filled d levels too high, so such a compound's gap is typically 0.6 to 1.1 eV too narrow, and can close.", "With spin–orbit coupling a gap in r²SCAN+rVV10 is usually too narrow, so it needn't be nearer the real one than the gap without."], "structure": {"cell": {"a": 13.197, "b": 6.291, "c": 6.198, "beta": 117.02}, "sites": [["Ag", "4c", 0.1179, 0, 0.857], ["Ga", "4c", 0.1218, 0.4778, 0.3822], ["Te", "2a", 0, 0.7118, 0], ["Te", "4c", 0.2499, 0.7345, 0.7341], ["Se", "2b", 0, 0.2663, 0.5]], "relaxed_in": "r²SCAN+rVV10", "starting_structure": "a calculated one from the Open Quantum Materials Database"}, "values": {"r²SCAN_gap_without_the_coupling_eV": 0.79, "r²SCAN_gap_with_the_coupling_eV": 0.66, "valence_top_at": "near k = (0, 0.03, 0)", "conduction_bottom_at": "near k = (0.01, 0, 0)", "valence_split_off_energy_eV": 0.57, "valence_spin_splitting_meV": 26, "valence_spin_splitting_coefficient_α_eV_Å": 0.54, "conduction_spin_splitting_meV": 6, "conduction_spin_splitting_coefficient_α_eV_Å": 0.5}, "ground_state": {"method": "r²SCAN+rVV10", "program": "dft", "energy_above_hull_meV_per_atom": 9, "magnetic_order": "none"}, "notes_on_the_results": {"notes": ["Without the coupling, the valence edge at Γ has three levels within 253 meV. With it, the second pair of levels there lies 150 meV lower than the first, and the third 675 meV lower. That fits one threefold level which the crystal field has split, with a split-off energy of 573 meV, though the levels' orbitals weren't examined.", "Without the coupling, the conduction edge isn't a threefold level that lies clear of the other bands, so it gets no split-off energy.", "Spins at the valence edge: the band's two branches lie 26 meV apart. The edge lies 0.028 Å⁻¹ from Γ, where time reversal makes them meet, and 4.4 meV higher than the band there. Near Γ they part by 2αk, with a linear coefficient α of 0.54 eV Å roughly along [1 0 3], 0.46 along [0 1 0], and 0.10 at right angles to both. The spins mix Rashba's pattern with Dresselhaus's. Their component along any one axis makes up at most 55% of their squared length, with each direction of k weighted by its splitting squared. By the same measure, Rashba's pattern makes up 22%.", "Spins at the conduction edge: the band's two branches lie 6.4 meV apart. The edge lies 0.007 Å⁻¹ from Γ, where time reversal makes them meet, and 1.0 meV lower than the band there. Near Γ they part by 2αk, with a linear coefficient α of 0.50 eV Å roughly along [2 0 3], 0.23 roughly along [1 0 −3], and 0.10 at right angles to both. The spins mix Rashba's pattern with a radial one. Their component along any one axis makes up at most 80% of their squared length, with each direction of k weighted by its splitting squared. By the same measure, Rashba's pattern makes up 84%."]}, "run_times": {"this_property": ["r²SCAN single point, 2 runs (8 atoms): 12 s (48 k-points) and 27 s (180 k-points) on 4 vCPUs (AMD EPYC).", "r²SCAN single point with band energies (8 atoms, 120 k-points, bands at 157 k-points): 16 s on 16 vCPUs (AMD EPYC).", "r²SCAN single point with band energies (8 atoms, 120 k-points, bands at 5 k-points): 22 s on 4 vCPUs (AMD EPYC).", "r²SCAN+SOC single point with band energies (8 atoms, 72 k-points, with a search for the band edges over many further k-points): 45 s on 16 vCPUs (AMD EPYC).", "Together these used 20 vCPU-minutes."]}}